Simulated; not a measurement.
{"material": "amorphous SiO₂/largely crystalline HfO₂ with an oxide layer of 75% Sc and 25% Ga", "family": "dipole layers between amorphous silica and largely crystalline hafnia", "design": {"dopant": "Ga", "codopant": "Sc", "share": 75}, "added_cations_1e14_per_cm2": {"Ga": 1.81, "Sc": 5.44}, "method": "Learned potentials made this structure. NEP89 quenched the two films, and PET-MAD relaxed them, and then, with every mass set to 25 u, melted the middle of the stack at 5000 K, held it at 3200 K for 4.5 ps, cooled it to 1400 K in 9 ps and then to 100 K, and relaxed it. r²SCAN at 500 eV (PAW, Γ point, dipole correction) then relaxed it for up to 12 steps, towards 0.12 eV/Å. Atoms tagged 0 stayed where the potentials put them, and those tagged 2 moved as one body. The undoped stacks' and crystalline oxides' values were calculated beforehand in the DFT code, with the same PAW files. A threshold shift is the vacuum step of a blank, which is the same stack with a layer of HfO₂, less this stack's.", "check_against_measurements": "This method missed its check: for six elements, differences between mean shifts were 0.32 V off, where 0.25 was allowed and predicting no change gives 0.44. That supports a large change's direction, and not its size. The other quantities are unchecked. No measured shift was compared for Ga. Measured with Sc alone, in other stacks: −0.05 V for a whole film of its oxide, with fixed charge taken out (Adachi et al., ECS Transactions 11(4), 157, 2007).", "limits": "There is no silicon channel, gate metal or fixed charge, and the layer was put at the interface by hand. The potentials have no explicit long-range electrostatics. PET-MAD's energies favour large dipoles more than r²SCAN's do, so it probably exaggerates differences between layers. The slab's free faces can set its gap. The melt's height is fixed by an assumed volume for each oxide, which the added thickness mostly repeats.", "note": "This is one small glass. Its step scatters from glass to glass by 0.6 to 1.2 V, depending on the layer, so only the mean of many is a prediction. A state's shares are as the DFT code divides it among the atoms, and another division would give other shares.", "zero_of_the_shifts": "The blank only adds HfO₂ to HfO₂, which should shift nothing, yet its vacuum step lies 0.26 ± 0.05 V from that of the stack with no layer, for an unknown cause. So the zero of these shifts is unsure by about that much, and those from the blank were mostly more negative than the measured ones. This layer's mean shift is negative from the blank and positive from the stack with no layer, so the calculation doesn't show which way it moves a threshold.", "threshold_shift_of_all_cells_V": {"mean": -0.206, "standard_error": 0.065, "cells": 125, "mean_from_the_stack_with_no_layer": 0.062}, "r2SCAN": {"vacuum_step_hafnia_less_silica_eV": -1.416, "slab_gap_eV": 4.406, "highest_filled_state_shares": {"O": 0.94, "Si": 0.0, "Hf": 0.05, "Sc": 0.01, "Ga": 0.0}, "lowest_empty_state_shares": {"O": 0.43, "Si": 0.01, "Hf": 0.44, "Sc": 0.03, "Ga": 0.09}, "threshold_shift_V": -0.425, "largest_force_left_eV_per_angstrom": 0.104, "dopants": {"Ga": {"effective_coordination_number": 3.99, "oxygen_bond_angstrom": 1.896, "share_of_its_oxygens_on_Si": 0.12, "share_of_its_oxygens_on_Hf": 0.88}, "Sc": {"effective_coordination_number": 4.86, "oxygen_bond_angstrom": 2.073, "share_of_its_oxygens_on_Si": 0.58, "share_of_its_oxygens_on_Hf": 0.5}}, "Si_O_Si_bridges": 41, "oxygens_on_one_Si": 14, "O_O_bonds": 0}, "structure_from_the_learned_potentials": {"cell_angstrom": [10.5, 10.5, 29.0], "elements": "O Si O Si O O Si Si O Si O Si O O O O Si O O O O Si Si O O O Si O O O O O Si O O O O Si O O O O Si O O Si Si Si O O O Si O O Si O O O O O O Si Si O O O O O Si Si Si Si O Hf O O Hf O O O Hf Hf O O O Hf O Hf O Hf O O Hf O O O O Hf O O O O O Hf Hf O O Hf Hf O O Hf Hf O Hf O O Hf O O O O O O O O Hf O Hf O Hf O O O O O O Hf O O O Hf Hf Hf Sc Sc O Sc O O Sc O O O Sc O O O Ga O O Ga Sc O", "tags": "00111000011111000101011110011001010101110110101111110011011000000000001111222222211212111121222212111111212122222222212111122221112212121111211111111111111111111111", "positions_angstrom": [[10.264, 2.8, 5.56], [2.263, 7.018, 7.104], [4.079, 4.809, 16.292], [6.543, 9.798, 12.583], [8.546, 4.441, 11.311], [3.798, 2.827, 8.349], [10.419, 5.594, 7.6], [8.931, 3.667, 6.069], [3.517, 6.931, 6.101], [7.741, 5.815, 11.193], [4.282, 0.871, 10.175], [3.563, 2.339, 9.999], [9.979, 2.648, 14.845], [4.079, 8.73, 10.087], [2.628, 7.058, 8.685], [5.298, 7.05, 7.925], [6.586, 6.3, 8.517], [8.0, 10.299, 12.966], [7.691, 7.498, 8.582], [8.895, 6.852, 10.784], [1.378, 5.684, 6.921], [1.604, 0.642, 14.788], [6.976, 6.96, 14.033], [8.927, 2.301, 9.848], [0.455, 0.097, 15.866], [4.754, 1.205, 6.408], [3.985, 2.627, 6.745], [6.303, 9.67, 10.966], [1.967, 2.148, 15.361], [5.816, 10.239, 8.378], [1.142, 0.468, 6.19], [7.146, 6.197, 12.62], [9.658, 3.0, 8.63], [3.108, 6.385, 11.198], [2.437, 2.69, 6.196], [1.998, 2.236, 10.693], [10.167, 6.987, 8.376], [0.992, 3.382, 14.806], [4.237, 3.285, 11.149], [6.243, 8.418, 13.569], [7.506, 3.908, 5.282], [0.369, 0.261, 11.0], [5.108, 9.974, 9.886], [3.308, 9.922, 7.5], [7.362, 2.3, 12.061], [5.055, 7.336, 6.338], [0.511, 9.524, 10.032], [9.068, 7.613, 9.378], [6.565, 5.741, 10.055], [5.289, 0.243, 13.09], [9.478, 9.09, 9.775], [4.572, 5.198, 14.809], [1.452, 8.335, 6.596], [1.031, 9.946, 8.597], [2.866, 7.61, 10.194], [5.943, 6.059, 14.876], [5.306, 8.948, 6.114], [3.317, 6.1, 14.221], [8.324, 7.098, 14.898], [5.923, 6.235, 5.472], [10.247, 4.506, 8.782], [1.723, 9.815, 7.175], [6.281, 4.722, 6.044], [6.855, 5.044, 7.533], [4.933, 3.802, 6.116], [8.547, 2.899, 7.451], [9.44, 5.187, 6.378], [0.447, 2.175, 8.045], [0.943, 2.064, 6.475], [4.836, 10.209, 7.073], [0.903, 1.554, 11.749], [8.668, 2.862, 11.319], [1.517, 3.983, 13.405], [0.735, 9.188, 17.519], [0.717, 6.486, 23.654], [0.712, 8.928, 23.716], [9.467, 2.54, 23.293], [2.463, 6.535, 21.695], [4.212, 6.485, 23.652], [2.464, 1.288, 21.711], [2.463, 7.781, 23.285], [4.124, 4.148, 18.356], [10.003, 2.388, 12.124], [9.463, 9.26, 21.902], [2.275, 3.029, 18.402], [5.966, 2.54, 23.293], [0.967, 4.522, 16.008], [5.841, 1.576, 19.617], [7.783, 0.088, 20.132], [2.455, 6.948, 19.578], [5.96, 6.539, 21.695], [2.422, 10.494, 18.002], [0.716, 5.122, 22.177], [2.464, 4.006, 21.896], [7.715, 8.928, 23.718], [0.714, 3.684, 23.712], [4.906, 0.043, 16.145], [9.464, 7.784, 23.286], [6.383, 0.312, 18.085], [6.027, 5.154, 18.285], [6.121, 8.193, 17.981], [7.76, 7.882, 19.889], [5.288, 2.582, 17.759], [9.458, 6.754, 19.535], [4.214, 10.374, 22.194], [0.625, 8.014, 19.455], [9.467, 6.536, 21.699], [4.252, 9.204, 17.726], [7.715, 10.376, 22.196], [5.966, 4.01, 21.898], [7.715, 1.242, 23.67], [2.465, 2.538, 23.294], [0.714, 10.374, 22.194], [9.468, 4.006, 21.894], [7.718, 5.122, 22.175], [0.718, 1.241, 23.67], [4.212, 8.926, 23.714], [9.365, 1.415, 19.69], [4.215, 1.24, 23.669], [4.274, 0.15, 19.949], [7.618, 2.644, 19.686], [0.669, 7.541, 16.143], [0.736, 0.618, 20.104], [5.965, 9.264, 21.906], [7.718, 3.685, 23.708], [5.965, 1.292, 21.711], [5.963, 7.782, 23.285], [2.468, 8.083, 17.777], [7.73, 9.343, 18.482], [10.12, 2.747, 18.37], [4.214, 5.122, 22.177], [2.463, 9.26, 21.903], [9.205, 8.139, 17.687], [9.465, 1.287, 21.713], [9.442, 5.56, 17.731], [7.712, 6.487, 23.648], [4.219, 7.941, 19.546], [2.593, 1.323, 19.532], [0.622, 5.368, 19.925], [6.478, 2.278, 14.472], [4.214, 3.683, 23.71], [0.767, 4.351, 18.042], [6.34, 1.579, 16.344], [5.953, 6.762, 19.533], [4.461, 9.412, 14.63], [5.444, 2.372, 12.757], [1.329, 1.032, 13.207], [8.329, 1.508, 13.871], [1.492, 8.394, 10.646], [4.145, 8.023, 16.058], [2.579, 6.651, 16.155], [4.618, 4.045, 13.642], [2.635, 9.946, 14.655], [4.214, 2.735, 19.952], [9.539, 1.658, 16.603], [7.85, 2.928, 17.026], [8.078, 0.666, 15.73], [7.9, 5.343, 19.972], [9.441, 6.869, 16.297], [9.484, 0.111, 18.126], [4.144, 5.458, 20.018], [7.613, 4.108, 18.462], [3.053, 4.864, 12.462], [2.458, 5.611, 18.04]]}, "structure_after_r2SCAN": {"cell_angstrom": [10.5, 10.5, 29.0], "elements": "O Si O Si O O Si Si O Si O Si O O O O Si O O O O Si Si O O O Si O O O O O Si O O O O Si O O O O Si O O Si Si Si O O O Si O O Si O O O O O O Si Si O O O O O Si Si Si Si O Hf O O Hf O O O Hf Hf O O O Hf O Hf O Hf O O Hf O O O O Hf O O O O O Hf Hf O O Hf Hf O O Hf Hf O Hf O O Hf O O O O O O O O Hf O Hf O Hf O O O O O O Hf O O O Hf Hf Hf Sc Sc O Sc O O Sc O O O Sc O O O Ga O O Ga Sc O", "tags": "00111000011111000101011110011001010101110110101111110011011000000000001111222222211212111121222212111111212122222222212111122221112212121111211111111111111111111111", "positions_angstrom": [[10.264, 2.8, 5.56], [2.263, 7.018, 7.104], [4.332, 5.058, 16.215], [6.765, 9.95, 12.499], [8.673, 4.524, 11.251], [3.798, 2.827, 8.349], [10.419, 5.594, 7.6], [8.931, 3.667, 6.069], [3.517, 6.931, 6.101], [7.82, 5.875, 11.181], [4.391, 0.955, 10.209], [3.636, 2.4, 9.999], [10.239, 2.93, 14.744], [4.099, 8.834, 10.059], [2.628, 7.058, 8.685], [5.298, 7.05, 7.925], [6.586, 6.3, 8.517], [8.218, 10.47, 12.868], [7.691, 7.498, 8.582], [8.933, 6.944, 10.774], [1.378, 5.684, 6.921], [1.87, 0.93, 14.715], [7.227, 7.143, 13.99], [8.952, 2.293, 9.845], [0.735, 0.438, 15.81], [4.754, 1.205, 6.408], [3.985, 2.627, 6.745], [6.403, 9.725, 10.921], [2.261, 2.455, 15.195], [5.816, 10.239, 8.378], [1.142, 0.468, 6.19], [7.286, 6.266, 12.628], [9.658, 3.0, 8.63], [3.266, 6.525, 11.158], [2.437, 2.69, 6.196], [2.068, 2.268, 10.615], [10.167, 6.987, 8.376], [1.231, 3.674, 14.709], [4.292, 3.378, 11.136], [6.495, 8.588, 13.498], [7.506, 3.908, 5.282], [0.421, 0.303, 11.013], [5.166, 10.042, 9.894], [3.308, 9.922, 7.5], [7.468, 2.402, 12.009], [5.055, 7.336, 6.338], [0.52, 9.559, 10.042], [9.08, 7.664, 9.35], [6.617, 5.755, 10.069], [5.541, 0.424, 13.024], [9.486, 9.145, 9.747], [4.831, 5.445, 14.741], [1.452, 8.335, 6.596], [1.031, 9.946, 8.597], [2.908, 7.705, 10.152], [6.203, 6.292, 14.891], [5.306, 8.948, 6.114], [3.602, 6.368, 14.148], [8.603, 7.332, 14.798], [5.923, 6.235, 5.472], [10.247, 4.506, 8.782], [1.723, 9.815, 7.175], [6.281, 4.722, 6.044], [6.855, 5.044, 7.533], [4.933, 3.802, 6.116], [8.547, 2.899, 7.451], [9.44, 5.187, 6.378], [0.447, 2.175, 8.045], [0.943, 2.064, 6.475], [4.836, 10.209, 7.073], [0.997, 1.621, 11.686], [8.77, 2.948, 11.28], [1.696, 4.258, 13.289], [1.052, 9.571, 17.43], [1.084, 6.974, 23.553], [1.079, 9.415, 23.614], [9.834, 3.028, 23.191], [2.83, 7.023, 21.594], [4.58, 6.972, 23.551], [2.831, 1.775, 21.61], [2.83, 8.269, 23.183], [4.452, 4.552, 18.276], [10.116, 2.484, 12.074], [9.83, 9.748, 21.801], [2.604, 3.442, 18.34], [6.333, 3.027, 23.192], [1.24, 4.803, 15.916], [6.202, 2.013, 19.528], [8.13, 0.54, 20.034], [2.781, 7.36, 19.466], [6.328, 7.027, 21.593], [2.771, 10.89, 17.924], [1.083, 5.61, 22.076], [2.831, 4.493, 21.794], [8.082, 9.416, 23.616], [1.081, 4.172, 23.61], [5.233, 0.363, 16.062], [9.831, 8.271, 23.184], [6.718, 0.72, 18.012], [6.36, 5.564, 18.177], [6.465, 8.601, 17.895], [8.111, 8.326, 19.803], [5.6, 2.971, 17.677], [9.788, 7.178, 19.435], [4.581, 10.862, 22.092], [0.942, 8.44, 19.348], [9.834, 7.023, 21.597], [4.564, 9.582, 17.65], [8.082, 10.863, 22.094], [6.333, 4.498, 21.797], [8.082, 1.73, 23.569], [2.832, 3.025, 23.192], [1.081, 10.862, 22.093], [9.835, 4.493, 21.792], [8.084, 5.61, 22.073], [1.084, 1.728, 23.569], [4.579, 9.414, 23.612], [9.717, 1.837, 19.591], [4.582, 1.728, 23.568], [4.64, 0.592, 19.866], [7.978, 3.089, 19.564], [0.979, 7.894, 16.065], [1.096, 1.056, 20.008], [6.332, 9.752, 21.804], [8.085, 4.172, 23.607], [6.332, 1.779, 21.61], [6.33, 8.27, 23.183], [2.777, 8.487, 17.676], [8.068, 9.764, 18.391], [10.457, 3.143, 18.244], [4.581, 5.609, 22.075], [2.83, 9.748, 21.801], [9.512, 8.529, 17.565], [9.832, 1.774, 21.611], [9.769, 5.947, 17.644], [8.079, 6.975, 23.547], [4.545, 8.363, 19.442], [2.951, 1.74, 19.432], [0.976, 5.811, 19.827], [6.716, 2.501, 14.386], [4.58, 4.171, 23.608], [1.1, 4.75, 17.946], [6.625, 1.93, 16.286], [6.301, 7.184, 19.423], [4.758, 9.687, 14.579], [5.604, 2.544, 12.732], [1.506, 1.192, 13.138], [8.549, 1.674, 13.802], [1.518, 8.436, 10.64], [4.482, 8.327, 16.014], [2.891, 7.024, 16.048], [4.87, 4.286, 13.582], [2.936, 10.26, 14.645], [4.577, 3.176, 19.876], [9.811, 2.039, 16.522], [8.151, 3.311, 16.903], [8.361, 0.968, 15.688], [8.222, 5.79, 19.865], [9.747, 7.241, 16.192], [9.828, 0.503, 18.054], [4.486, 5.906, 19.912], [7.951, 4.532, 18.329], [3.28, 5.048, 12.412], [2.78, 6.019, 17.925]]}, "run_times": ["melt and quench of 2 cells with the learned potential PET-MAD, 64 runs (164 atoms): 4,152 to 5,146 s each on 4 vCPUs (AMD EPYC).", "r²SCAN relaxation, 127 runs (164 atoms): 97 to 1,127 s each on 16 vCPUs (AMD EPYC, Intel Xeon).", "HSE06 single point, 4 runs (164 atoms): 407 to 981 s each on 16 vCPUs (AMD EPYC, Intel Xeon)."]}